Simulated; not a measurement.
{"formula": "Sr7Mn7O20", "space_group": "P2/m", "property": "refractive index and optical absorption", "method": {"name": "r²SCAN+U by independent particles, moved to HSE06's gap, without excitons, local fields, phonons or spin–orbit coupling", "program": "dft", "known_error": "We have no test on magnets, and in our tests on 54 other crystals with direct gaps over 1.2 eV, it missed the refractive index measured below the gap by 3% on average."}, "notes": ["The onsets share the error of HSE06's gap. In our tests on 44 magnetic insulators of 3d metals, HSE06 missed the measured gap, mostly an edge of absorption, by 0.7 eV on average, and was usually too wide.", "The remaining notes are on the crystal's structure and ground state.", "In our tests on oxides, the gap in r²SCAN with a U missed measured ones by 0.5 eV on average, and was about as often too wide as too narrow.", "r²SCAN+U can choose the wrong magnetic order, or give one to a crystal that really has none."], "caution": "Some of these results are doubtful; see the notes after them.", "values": {"refractive_index_at_long_wavelengths": 2.66, "electronic_permittivity": 7.14, "refractive_index_at_589_nm": 4.12, "refractive_index_at_589_nm_by_polarisation": {"at 27° from a": 2.89, "along b": 2.93, "at 18° from c": 6.53}, "birefringence_at_long_wavelengths": 0.495, "birefringence_at_589_nm": 3.649, "abbe_number": null, "onset_of_direct_absorption_at_1_per_μm_eV": 2.03, "onset_above_band_gap_eV": 0.22, "onset_of_direct_absorption_at_10_per_μm_eV": 2.11, "direct_absorption_at_589_nm_per_μm": 8.8, "efficiency_of_an_ideal_solar_cell_0.5_μm_thick_by_direct_absorption_percent": 19.4}, "structure": {"cell": {"a": 8.52, "b": 3.798, "c": 12.201, "beta": 98.78}, "sites": [["Sr", "1a", 0, 0, 0], ["Sr", "2m", 0.1449, 0, 0.7164], ["Sr", "2m", 0.2668, 0, 0.4222], ["Sr", "2m", 0.4263, 0, 0.1415], ["Mn", "1f", 0, 0.5, 0.5], ["Mn", "2n", 0.1405, 0.5, 0.2133], ["Mn", "2n", 0.2865, 0.5, 0.9291], ["Mn", "2n", 0.4289, 0.5, 0.6443], ["O", "1c", 0, 0, 0.5], ["O", "1e", 0.5, 0.5, 0], ["O", "2m", 0.1391, 0, 0.2157], ["O", "2m", 0.2854, 0, 0.9309], ["O", "2m", 0.4386, 0, 0.624], ["O", "2n", 0.0543, 0.5, 0.3543], ["O", "2n", 0.0703, 0.5, 0.862], ["O", "2n", 0.2202, 0.5, 0.0796], ["O", "2n", 0.2219, 0.5, 0.5595], ["O", "2n", 0.3513, 0.5, 0.2976], ["O", "2n", 0.355, 0.5, 0.7891]], "relaxed_in": "r²SCAN+U (U = 1.7 eV on Mn)", "starting_structure": "a calculated one from the Materials Project"}, "ground_state": {"method": "r²SCAN+U", "program": "dft", "energy_above_hull_meV_per_atom": 23, "magnetic_order": "antiferromagnetic"}, "notes_on_the_results": {"notes": ["Every transition is moved up by 0.92 eV, which makes the least direct gap 1.84 eV, as in HSE06. The band gap in HSE06 is 1.82 eV, and without phonons nothing is absorbed between the two. The calculated cell, of 68 atoms, is nearly 14 copies of a smaller one, whose bands it folds together, so the least direct gap here may be an indirect gap of that smaller cell.", "The transition across r²SCAN+U's least direct gap is forbidden or nearly so: its Kane energy 2|p|²/m is under 0.01 eV. The first transition at that point whose mean Kane energy is 1 eV or more lies 0.32 eV higher.", "Some polarisation reaches 1 per μm at 2.02 eV, and at 2.23 eV all of them do, a spread of 0.21 eV. The first polarisation lies at 17° from c and the last at 26° from a, 90° apart.", "Up to 9 eV, the mean ε₂, smoothed by 0.1 eV, has peaks of 12 at 2.3 eV, 5.7 at 2.9 eV and 6.8 at 5.1 eV.", "Light of 589 nm lies above the direct gap, so the index there is the real part of a complex one, which we haven't tested and which can change fast with the wavelength. The mean index doesn't rise from 656 nm to 486, where it is 3.29 and 2.55, so it has no Abbe number.", "The mean indices, the absorption, its onsets and the efficiency are from n and k averaged over the three principal polarisations, whose permittivities are the eigenvalues of the complex tensor. The electronic permittivity is the mean of those eigenvalues in the static limit, and so needn't be the mean index squared. At 589 nm the three polarisations have indices of 2.89, 2.93 and 6.53, and coefficients 4πk/λ of 0.12, 0.09 and 26 per μm. The onsets that are given for single polarisations are for linear ones, which needn't be these. Where the polarisations differ much, a real film or powder can be far from their mean, depending on its grains' size and orientation.", "Sunlight (AM1.5G) offers 19.2 mA/cm² above the band gap of 1.82 eV, of which a film 500 nm thick on a mirror, with no reflection at its front, absorbs 14.0. With only the radiative loss of a perfect absorber with that gap, a film's efficiency would be 19.4%. That is as uncertain as the absorption near the edge.", "The shift exceeds the gap that it corrects, so the strength of the absorption near the edge is uncertain. Where that absorption is strong, the index is uncertain too, even at long wavelengths. In a magnet one shift for all transitions is crude, and those within an ion's own shell, which colour many such crystals, are missing."]}, "run_times": {"this_property": ["HSE06 single point with band energies (68 atoms, 6 k-points, bands at 7 k-points, spin-polarised): 2.3 min on 32 vCPUs (Intel Xeon).", "r²SCAN+U single point with independent-particle optics (68 atoms, 60 k-points, 613 bands, k·p interpolation between the k-points, spin-polarised): 16 min on 16 vCPUs (Intel Xeon).", "r²SCAN+U single point with independent-particle optics (68 atoms, 60 k-points, 1 k-point for the optics, 223 empty bands, spin-polarised): 2.9 min on 16 vCPUs (AMD EPYC).", "Together these used 6.2 vCPU-hours."]}}